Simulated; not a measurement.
{"material": "amorphous Zr₀.₈Dy₀.₂O₁.₉ on GaN", "family": "amorphous insulators on GaN and silicon carbide", "design": {"channel": "GaN", "host": "Zr", "guest": "Dy", "share": 0.2, "nitrogen": 0}, "what": "one periodic stack of amorphous Zr₀.₈Dy₀.₂O₁.₉ and GaN(0001), with two interfaces", "formula": "Dy8Ga120Zr32H18N120O85", "method": "Quenched from the melt with the learned potential PET-MAD, and partly relaxed in r²SCAN (our DFT code) with the channel's inner planes held. The barriers use this stack's line-up, HSE06 edges for the channel, and dielectric-dependent PBE0 edges for the vibrating glass. The channel is two mirrored halves, whose backs are capped with hydrogen and face each other across a gap.", "check_against_measurements": {"summary": "Barriers for holes were compared with 18 photoemission values from three groups, mostly of simple oxides on GaN. A change of insulator within one group's values was 0.63 eV off, against 1.03 eV for predicting no change, but among the metal oxides alone it was hardly better than predicting no change. Barriers for electrons failed the same check (1.6 eV off, no better than no change), and oxynitrides, the interface's own dipole and the other properties are unchecked.", "properties": {"barrier for holes": {"bar": "missed, with an error in a change of 0.63 eV, where 0.5 was allowed and predicting no change gives 1.03", "least_change_taken_as_resolved": "0.65 eV"}}, "failed": {"barrier for electrons": "an error in a change of 1.63 eV, against a bar of 0.50 and 1.60 for predicting no change"}}, "known_limit": "Against 12 measured cases on GaN and SiC, ten of this method's conduction edges were within about 0.8 eV, as often high as low. MgO's was about 3 eV too low, and that of an oxide of Al and Ti 1.5 eV too high. So a change in the barrier for electrons between insulators was no better than predicting none. Where our DFT code holds a lanthanide's 4f shell in the core, it uses pslibrary's PAW files with an added f projector. That projector was set by agreement with VASP, so a repeat in VASP isn't wholly independent.", "caveats": ["The learned potential treated Dy as Y. DFT has Dy with its 4f shell in the core, so the edges leave out any 4f levels.", "By our own rule, a cell is partly crystallised if its cations' strongest Bragg peak is over half a perfect crystal's. Glassy ones have 0.15 to 0.4 of it, and some lie between.", "The hybrid's gaps of these glasses can miss those of real films by about 2 eV either way. Silica's is 9.9 eV against a measured 8.9 (Afanas'ev and Stesmans, 2000), and MgO's barriers on GaN are 2.3 eV for holes and 0.1 for electrons, against a measured 1.2 and 2.8 (Supardan and colleagues, 2019)."], "against_photoemission": "This very pair wasn't compared. In the check's ZrO₂ on GaN, the insulator's conduction edge over the channel's valence edge is 0.32 eV below one group's measured value, and the barrier for holes is 0.75 eV above one group's measured value. This design may miss by another amount.", "quench_ps": 13.8, "partly_crystallised": false, "strongest_bragg_peak_of_the_cations": 0.312, "barriers_ev": {"electrons": 1.247, "holes": 1.168}, "r2scan_gap_at_one_k_point_ev": 2.193, "largest_force_left_ev_angstrom": 0.115, "structure_from_learned_potential": {"lattice_angstrom": [[9.567, 5.524, 0.0], [-9.567, 5.524, 0.0], [0.0, 0.0, 47.021]], "sites_fractional": [["Ga", 0.0058, 0.5042, 0.5976], ["Ga", 0.1668, 0.8306, 0.5967], ["Ga", 0.999, 0.0013, 0.5979], ["Ga", 0.1649, 0.3343, 0.5991], ["Ga", 0.3346, 0.6673, 0.5967], ["Ga", 0.3295, 0.1703, 0.5975], ["Ga", 0.4978, 0.5007, 0.5963], ["Ga", 0.6636, 0.8348, 0.5935], ["Ga", 0.4991, 0.0039, 0.5963], ["Ga", 0.6653, 0.3366, 0.5975], ["Ga", 0.8297, 0.6732, 0.5963], ["Ga", 0.8313, 0.1662, 0.5972], ["N", 0.1694, 0.6677, 0.5824], ["N", 0.3306, 0.0035, 0.5835], ["N", 0.1639, 0.1679, 0.5837], ["N", 0.33, 0.4983, 0.5832], ["N", 0.4968, 0.837, 0.5824], ["N", 0.4982, 0.3336, 0.5837], ["N", 0.6613, 0.6666, 0.5817], ["N", 0.8339, 0.0013, 0.5828], ["N", 0.6673, 0.171, 0.5832], ["N", 0.8346, 0.5031, 0.5844], ["N", 0.0024, 0.837, 0.5837], ["N", 0.9984, 0.3336, 0.5843], ["Ga", 0.167, 0.6667, 0.5414], ["Ga", 0.3328, 0.0006, 0.5419], ["Ga", 0.1663, 0.167, 0.5421], ["Ga", 0.3324, 0.4993, 0.5418], ["Ga", 0.4988, 0.8337, 0.5411], ["Ga", 0.4998, 0.333, 0.5418], ["Ga", 0.6659, 0.6661, 0.5408], ["Ga", 0.8343, 0.0008, 0.5414], ["Ga", 0.6671, 0.1675, 0.5417], ["Ga", 0.8338, 0.5002, 0.5423], ["Ga", 0.0007, 0.8343, 0.5419], ["Ga", 0.0002, 0.3335, 0.5423], ["N", 0.0, 0.5, 0.5279], ["N", 0.1667, 0.8333, 0.5279], ["N", 0.0, 0.0, 0.5279], ["N", 0.1667, 0.3333, 0.5279], ["N", 0.3333, 0.6667, 0.5279], ["N", 0.3333, 0.1667, 0.5279], ["N", 0.5, 0.5, 0.5279], ["N", 0.6667, 0.8333, 0.5279], ["N", 0.5, 0.0, 0.5279], ["N", 0.6667, 0.3333, 0.5279], ["N", 0.8333, 0.6667, 0.5279], ["N", 0.8333, 0.1667, 0.5279], ["Ga", 0.0, 0.5, 0.4862], ["Ga", 0.1667, 0.8333, 0.4862], ["Ga", 0.0, 0.0, 0.4862], ["Ga", 0.1667, 0.3333, 0.4862], ["Ga", 0.3333, 0.6667, 0.4862], ["Ga", 0.3333, 0.1667, 0.4862], ["Ga", 0.5, 0.5, 0.4862], ["Ga", 0.6667, 0.8333, 0.4862], ["Ga", 0.5, 0.0, 0.4862], ["Ga", 0.6667, 0.3333, 0.4862], ["Ga", 0.8333, 0.6667, 0.4862], ["Ga", 0.8333, 0.1667, 0.4862], ["N", 0.1667, 0.6667, 0.4726], ["N", 0.3333, 1.0, 0.4726], ["N", 0.1667, 0.1667, 0.4726], ["N", 0.3333, 0.5, 0.4726], ["N", 0.5, 0.8333, 0.4726], ["N", 0.5, 0.3333, 0.4726], ["N", 0.6667, 0.6667, 0.4726], ["N", 0.8333, 1.0, 0.4726], ["N", 0.6667, 0.1667, 0.4726], ["N", 0.8333, 0.5, 0.4726], ["N", 0.0, 0.8333, 0.4726], ["N", 1.0, 0.3333, 0.4726], ["Ga", 0.1667, 0.6667, 0.431], ["Ga", 0.3333, 1.0, 0.431], ["Ga", 0.1667, 0.1667, 0.431], ["Ga", 0.3333, 0.5, 0.431], ["Ga", 0.5, 0.8333, 0.431], ["Ga", 0.5, 0.3333, 0.431], ["Ga", 0.6667, 0.6667, 0.431], ["Ga", 0.8333, 1.0, 0.431], ["Ga", 0.6667, 0.1667, 0.431], ["Ga", 0.8333, 0.5, 0.431], ["Ga", 0.0, 0.8333, 0.431], ["Ga", 1.0, 0.3333, 0.431], ["N", 0.0, 0.5, 0.4174], ["N", 0.1667, 0.8333, 0.4174], ["N", 0.0, 0.0, 0.4174], ["N", 0.1667, 0.3333, 0.4174], ["N", 0.3333, 0.6667, 0.4174], ["N", 0.3333, 0.1667, 0.4174], ["N", 0.5, 0.5, 0.4174], ["N", 0.6667, 0.8333, 0.4174], ["N", 0.5, 0.0, 0.4174], ["N", 0.6667, 0.3333, 0.4174], ["N", 0.8333, 0.6667, 0.4174], ["N", 0.8333, 0.1667, 0.4174], ["Ga", 0.0, 0.5, 0.3758], ["Ga", 0.1667, 0.8333, 0.3758], ["Ga", 0.0, 0.0, 0.3758], ["Ga", 0.1667, 0.3333, 0.3758], ["Ga", 0.3333, 0.6667, 0.3758], ["Ga", 0.3333, 0.1667, 0.3758], ["Ga", 0.5, 0.5, 0.3758], ["Ga", 0.6667, 0.8333, 0.3758], ["Ga", 0.5, 0.0, 0.3758], ["Ga", 0.6667, 0.3333, 0.3758], ["Ga", 0.8333, 0.6667, 0.3758], ["Ga", 0.8333, 0.1667, 0.3758], ["N", 0.1667, 0.6667, 0.3622], ["N", 0.3333, 1.0, 0.3622], ["N", 0.1667, 0.1667, 0.3622], ["N", 0.3333, 0.5, 0.3622], ["N", 0.5, 0.8333, 0.3622], ["N", 0.5, 0.3333, 0.3622], ["N", 0.6667, 0.6667, 0.3622], ["N", 0.8333, 1.0, 0.3622], ["N", 0.6667, 0.1667, 0.3622], ["N", 0.8333, 0.5, 0.3622], ["N", 0.0, 0.8333, 0.3622], ["N", 1.0, 0.3333, 0.3622], ["H", 0.3333, 1.0, 0.3405], ["H", 0.1667, 0.1667, 0.3405], ["H", 0.3333, 0.5, 0.3405], ["H", 0.5, 0.8333, 0.3405], ["H", 0.6667, 0.6667, 0.3405], ["H", 0.6667, 0.1667, 0.3405], ["H", 0.8333, 0.5, 0.3405], ["H", 0.0, 0.8333, 0.3405], ["H", 1.0, 0.3333, 0.3405], ["Ga", 0.0011, 0.4956, 0.9994], ["Ga", 0.1694, 0.8312, 0.0009], ["Ga", 0.0, 0.9935, 0.0004], ["Ga", 0.1668, 0.3286, 0.0024], ["Ga", 0.3314, 0.659, 0.9993], ["Ga", 0.3337, 0.1629, 0.0012], ["Ga", 0.5033, 0.4985, 0.0004], ["Ga", 0.6649, 0.8281, 0.0004], ["Ga", 0.5013, 0.9951, 0.0013], ["Ga", 0.6695, 0.3304, 0.9989], ["Ga", 0.8365, 0.6669, 0.9998], ["Ga", 0.8333, 0.1583, 0.9992], ["N", 0.1665, 0.662, 0.0132], ["N", 0.3358, 0.9967, 0.0143], ["N", 0.1661, 0.1604, 0.0142], ["N", 0.3353, 0.4952, 0.0143], ["N", 0.4978, 0.8268, 0.0134], ["N", 0.5038, 0.3318, 0.0131], ["N", 0.6692, 0.6646, 0.0137], ["N", 0.8327, 0.9938, 0.0134], ["N", 0.6694, 0.1643, 0.0133], ["N", 0.8335, 0.4982, 0.0125], ["N", 0.0014, 0.8297, 0.0143], ["N", 0.9981, 0.327, 0.0137], ["Ga", 0.1667, 0.6658, 0.0549], ["Ga", 0.3336, 0.9995, 0.0555], ["Ga", 0.1665, 0.1655, 0.0556], ["Ga", 0.334, 0.4998, 0.0554], ["Ga", 0.4995, 0.8321, 0.0552], ["Ga", 0.5011, 0.3335, 0.055], ["Ga", 0.6673, 0.6665, 0.0552], ["Ga", 0.8334, 0.9995, 0.0551], ["Ga", 0.6675, 0.1669, 0.055], ["Ga", 0.8333, 0.4998, 0.0546], ["Ga", 0.0, 0.8328, 0.0554], ["Ga", 0.9993, 0.3325, 0.0552], ["N", 0.0, 0.5, 0.0688], ["N", 0.1667, 0.8333, 0.0688], ["N", 0.0, 0.0, 0.0688], ["N", 0.1667, 0.3333, 0.0688], ["N", 0.3333, 0.6667, 0.0688], ["N", 0.3333, 0.1667, 0.0688], ["N", 0.5, 0.5, 0.0688], ["N", 0.6667, 0.8333, 0.0688], ["N", 0.5, 0.0, 0.0688], ["N", 0.6667, 0.3333, 0.0688], ["N", 0.8333, 0.6667, 0.0688], ["N", 0.8333, 0.1667, 0.0688], ["Ga", 0.0, 0.5, 0.1105], ["Ga", 0.1667, 0.8333, 0.1105], ["Ga", 0.0, 0.0, 0.1105], ["Ga", 0.1667, 0.3333, 0.1105], ["Ga", 0.3333, 0.6667, 0.1105], ["Ga", 0.3333, 0.1667, 0.1105], ["Ga", 0.5, 0.5, 0.1105], ["Ga", 0.6667, 0.8333, 0.1105], ["Ga", 0.5, 0.0, 0.1105], ["Ga", 0.6667, 0.3333, 0.1105], ["Ga", 0.8333, 0.6667, 0.1105], ["Ga", 0.8333, 0.1667, 0.1105], ["N", 0.1667, 0.6667, 0.1241], ["N", 0.3333, 1.0, 0.1241], ["N", 0.1667, 0.1667, 0.1241], ["N", 0.3333, 0.5, 0.1241], ["N", 0.5, 0.8333, 0.1241], ["N", 0.5, 0.3333, 0.1241], ["N", 0.6667, 0.6667, 0.1241], ["N", 0.8333, 1.0, 0.1241], ["N", 0.6667, 0.1667, 0.1241], ["N", 0.8333, 0.5, 0.1241], ["N", 0.0, 0.8333, 0.1241], ["N", 1.0, 0.3333, 0.1241], ["Ga", 0.1667, 0.6667, 0.1657], ["Ga", 0.3333, 1.0, 0.1657], ["Ga", 0.1667, 0.1667, 0.1657], ["Ga", 0.3333, 0.5, 0.1657], ["Ga", 0.5, 0.8333, 0.1657], ["Ga", 0.5, 0.3333, 0.1657], ["Ga", 0.6667, 0.6667, 0.1657], ["Ga", 0.8333, 1.0, 0.1657], ["Ga", 0.6667, 0.1667, 0.1657], ["Ga", 0.8333, 0.5, 0.1657], ["Ga", 0.0, 0.8333, 0.1657], ["Ga", 1.0, 0.3333, 0.1657], ["N", 0.0, 0.5, 0.1793], ["N", 0.1667, 0.8333, 0.1793], ["N", 0.0, 0.0, 0.1793], ["N", 0.1667, 0.3333, 0.1793], ["N", 0.3333, 0.6667, 0.1793], ["N", 0.3333, 0.1667, 0.1793], ["N", 0.5, 0.5, 0.1793], ["N", 0.6667, 0.8333, 0.1793], ["N", 0.5, 0.0, 0.1793], ["N", 0.6667, 0.3333, 0.1793], ["N", 0.8333, 0.6667, 0.1793], ["N", 0.8333, 0.1667, 0.1793], ["Ga", 0.0, 0.5, 0.2209], ["Ga", 0.1667, 0.8333, 0.2209], ["Ga", 0.0, 0.0, 0.2209], ["Ga", 0.1667, 0.3333, 0.2209], ["Ga", 0.3333, 0.6667, 0.2209], ["Ga", 0.3333, 0.1667, 0.2209], ["Ga", 0.5, 0.5, 0.2209], ["Ga", 0.6667, 0.8333, 0.2209], ["Ga", 0.5, 0.0, 0.2209], ["Ga", 0.6667, 0.3333, 0.2209], ["Ga", 0.8333, 0.6667, 0.2209], ["Ga", 0.8333, 0.1667, 0.2209], ["N", 0.1667, 0.6667, 0.2346], ["N", 0.3333, 1.0, 0.2346], ["N", 0.1667, 0.1667, 0.2346], ["N", 0.3333, 0.5, 0.2346], ["N", 0.5, 0.8333, 0.2346], ["N", 0.5, 0.3333, 0.2346], ["N", 0.6667, 0.6667, 0.2346], ["N", 0.8333, 1.0, 0.2346], ["N", 0.6667, 0.1667, 0.2346], ["N", 0.8333, 0.5, 0.2346], ["N", 0.0, 0.8333, 0.2346], ["N", 1.0, 0.3333, 0.2346], ["H", 0.3333, 1.0, 0.2562], ["H", 0.1667, 0.1667, 0.2562], ["H", 0.3333, 0.5, 0.2562], ["H", 0.5, 0.8333, 0.2562], ["H", 0.6667, 0.6667, 0.2562], ["H", 0.6667, 0.1667, 0.2562], ["H", 0.8333, 0.5, 0.2562], ["H", 0.0, 0.8333, 0.2562], ["H", 1.0, 0.3333, 0.2562], ["O", 0.2189, 0.0707, 0.8426], ["Zr", 0.9544, 0.4866, 0.7108], ["O", 0.389, 0.7281, 0.7465], ["O", 0.7273, 0.8589, 0.9071], ["O", 0.318, 0.8625, 0.6875], ["Zr", 0.6803, 0.6808, 0.9346], ["O", 0.763, 0.7539, 0.7592], ["Zr", 0.0733, 0.1557, 0.9343], ["O", 0.9495, 0.1009, 0.6914], ["O", 0.2638, 0.2824, 0.9158], ["Zr", 0.2045, 0.6627, 0.6654], ["O", 0.4179, 0.1298, 0.9015], ["O", 0.9744, 0.4604, 0.9613], ["O", 0.5264, 0.5401, 0.6921], ["Zr", 0.8153, 0.0936, 0.7261], ["Zr", 0.3198, 0.0002, 0.6584], ["Zr", 0.6985, 0.213, 0.8679], ["O", 0.0029, 0.9876, 0.9607], ["O", 0.4402, 0.8375, 0.9144], ["Zr", 0.5734, 0.7573, 0.767], ["O", 0.5174, 0.5191, 0.9606], ["O", 0.4161, 0.7037, 0.6889], ["O", 0.9878, 0.5555, 0.7514], ["Zr", 0.0287, 0.8251, 0.9351], ["O", 0.5165, 0.5476, 0.7481], ["O", 0.3141, 0.1737, 0.6384], ["Dy", 0.8093, 0.0957, 0.8096], ["Zr", 0.9652, 0.386, 0.7743], ["Zr", 0.6269, 0.9448, 0.9302], ["O", 0.6435, 0.0138, 0.8475], ["Zr", 0.5286, 0.6716, 0.6585], ["O", 0.6681, 0.0147, 0.6852], ["O", 0.6506, 0.8364, 0.6329], ["O", 0.6444, 0.8615, 0.7299], ["Dy", 0.1841, 0.7618, 0.7656], ["O", 0.7748, 0.2586, 0.7884], ["O", 0.0655, 0.8184, 0.7961], ["O", 0.8168, 0.3404, 0.6837], ["O", 0.3508, 0.6621, 0.6359], ["O", 0.815, 0.687, 0.634], ["O", 0.3023, 0.8561, 0.8584], ["O", 0.6357, 0.0911, 0.7352], ["O", 0.604, 0.9315, 0.7923], ["O", 0.1577, 0.317, 0.6378], ["O", 0.196, 0.8263, 0.6357], ["O", 0.7291, 0.7882, 0.683], ["Zr", 0.3332, 0.4818, 0.9384], ["Zr", 0.4269, 0.5397, 0.8691], ["Dy", 0.5455, 0.1371, 0.7707], ["O", 0.3189, 0.6186, 0.9613], ["O", 0.2555, 0.4267, 0.7618], ["O", 0.7477, 0.4339, 0.8548], ["Zr", 0.4658, 0.8592, 0.8285], ["O", 0.2288, 0.4347, 0.8456], ["Dy", 0.9767, 0.9276, 0.7712], ["O", 0.3248, 0.3351, 0.8081], ["O", 0.1303, 0.5667, 0.7949], ["O", 0.4971, 0.0345, 0.6349], ["O", 0.6186, 0.6102, 0.8503], ["O", 0.0326, 0.5358, 0.6363], ["O", 0.8004, 0.1356, 0.6363], ["O", 0.9368, 0.3062, 0.7349], ["Zr", 0.0572, 0.3675, 0.8753], ["Zr", 0.1355, 0.1803, 0.6663], ["O", 0.8425, 0.6931, 0.9597], ["O", 0.0929, 0.7214, 0.9073], ["Zr", 0.1655, 0.8761, 0.832], ["O", 0.4241, 0.7163, 0.8612], ["O", 0.9501, 0.0067, 0.8196], ["O", 0.4944, 0.5003, 0.6359], ["O", 0.2842, 0.3107, 0.6939], ["Dy", 0.8559, 0.5501, 0.6557], ["O", 0.4433, 0.6741, 0.8054], ["Zr", 0.4894, 0.1454, 0.9406], ["O", 0.5162, 0.9998, 0.9615], ["Zr", 0.5631, 0.3741, 0.8341], ["O", 0.8813, 0.2523, 0.8513], ["O", 0.0855, 0.5654, 0.8648], ["O", 0.3522, 0.1618, 0.9626], ["Zr", 0.2721, 0.7227, 0.8906], ["O", 0.9891, 0.2582, 0.914], ["O", 0.4119, 0.3426, 0.8637], ["Dy", 0.3269, 0.5123, 0.7171], ["O", 0.7816, 0.5489, 0.7058], ["O", 0.8268, 0.6842, 0.9033], ["O", 0.5402, 0.1905, 0.8433], ["O", 0.5072, 0.5715, 0.909], ["O", 0.6638, 0.3452, 0.638], ["Zr", 0.6987, 0.6581, 0.7179], ["O", 0.6708, 0.3063, 0.9579], ["Zr", 0.2564, 0.0506, 0.7273], ["Zr", 0.8081, 0.9707, 0.6598], ["O", 0.0966, 0.196, 0.8686], ["O", 0.0963, 0.0041, 0.9092], ["O", 0.1619, 0.8396, 0.9621], ["O", 0.1444, 0.5109, 0.6974], ["O", 0.1983, 0.1363, 0.7607], ["O", 0.0432, 0.2877, 0.8025], ["O", 0.092, 0.8738, 0.7404], ["O", 0.3358, 0.8992, 0.8043], ["Zr", 0.3878, 0.3338, 0.7666], ["O", 0.0338, 0.6553, 0.6849], ["O", 0.653, 0.8179, 0.9604], ["O", 0.4482, 0.2259, 0.7415], ["O", 0.987, 0.0157, 0.6378], ["O", 0.1738, 0.3154, 0.9629], ["O", 0.4919, 0.1586, 0.6822], ["Zr", 0.9232, 0.5856, 0.8782], ["O", 0.5472, 0.3338, 0.7922], ["O", 0.866, 0.3926, 0.8975], ["O", 0.3645, 0.9552, 0.7433], ["O", 0.1926, 0.0368, 0.686], ["O", 0.8709, 0.0546, 0.763], ["O", 0.6677, 0.134, 0.9111], ["Dy", 0.8018, 0.8014, 0.8664], ["Zr", 0.4795, 0.8929, 0.7158], ["Zr", 0.1326, 0.1936, 0.8275], ["O", 0.25, 0.5221, 0.9005], ["Zr", 0.2719, 0.1576, 0.8846], ["O", 0.826, 0.1341, 0.9592], ["Zr", 0.668, 0.1771, 0.6618], ["Zr", 0.851, 0.3086, 0.9373], ["O", 0.9731, 0.7617, 0.8539], ["Zr", 0.2586, 0.4947, 0.8021], ["Dy", 0.4784, 0.3467, 0.6687]]}, "structure_after_r2scan": {"lattice_angstrom": [[9.567, 5.524, 0.0], [-9.567, 5.524, 0.0], [0.0, 0.0, 47.021]], "sites_fractional": [["Ga", 0.0052, 0.5064, 0.5977], ["Ga", 0.1671, 0.8328, 0.5966], ["Ga", 0.9985, 0.003, 0.5979], ["Ga", 0.1645, 0.3357, 0.5989], ["Ga", 0.3336, 0.6684, 0.5965], ["Ga", 0.3294, 0.1724, 0.5975], ["Ga", 0.498, 0.5028, 0.5964], ["Ga", 0.6631, 0.8361, 0.5935], ["Ga", 0.4987, 0.0058, 0.5963], ["Ga", 0.6655, 0.3386, 0.5975], ["Ga", 0.8301, 0.6754, 0.5961], ["Ga", 0.8307, 0.1678, 0.5971], ["N", 0.1692, 0.6695, 0.5824], ["N", 0.3308, 0.0057, 0.5835], ["N", 0.1636, 0.1693, 0.5837], ["N", 0.3302, 0.4998, 0.5833], ["N", 0.4964, 0.8385, 0.5825], ["N", 0.4982, 0.3356, 0.5838], ["N", 0.6611, 0.6684, 0.5817], ["N", 0.8334, 0.0028, 0.5829], ["N", 0.6669, 0.1726, 0.5832], ["N", 0.8344, 0.505, 0.5842], ["N", 0.0029, 0.8394, 0.5836], ["N", 0.9981, 0.3355, 0.5844], ["Ga", 0.167, 0.6669, 0.5414], ["Ga", 0.3328, 0.0009, 0.5419], ["Ga", 0.1662, 0.1671, 0.5421], ["Ga", 0.3325, 0.4995, 0.5419], ["Ga", 0.4987, 0.8339, 0.5412], ["Ga", 0.4997, 0.3333, 0.5419], ["Ga", 0.6658, 0.6662, 0.5409], ["Ga", 0.8343, 0.001, 0.5414], ["Ga", 0.667, 0.1677, 0.5418], ["Ga", 0.8338, 0.5004, 0.5423], ["Ga", 0.0009, 0.8347, 0.5419], ["Ga", 0.0002, 0.3338, 0.5424], ["N", 0.0, 0.5, 0.5279], ["N", 0.1667, 0.8333, 0.5279], ["N", 0.0, 0.0, 0.5279], ["N", 0.1667, 0.3333, 0.5279], ["N", 0.3333, 0.6667, 0.5279], ["N", 0.3333, 0.1667, 0.5279], ["N", 0.5, 0.5, 0.5279], ["N", 0.6667, 0.8333, 0.5279], ["N", 0.5, 0.0, 0.5279], ["N", 0.6667, 0.3333, 0.5279], ["N", 0.8333, 0.6667, 0.5279], ["N", 0.8333, 0.1667, 0.5279], ["Ga", 0.0, 0.5, 0.4862], ["Ga", 0.1667, 0.8333, 0.4862], ["Ga", 0.0, 0.0, 0.4862], ["Ga", 0.1667, 0.3333, 0.4862], ["Ga", 0.3333, 0.6667, 0.4862], ["Ga", 0.3333, 0.1667, 0.4862], ["Ga", 0.5, 0.5, 0.4862], ["Ga", 0.6667, 0.8333, 0.4862], ["Ga", 0.5, 0.0, 0.4862], ["Ga", 0.6667, 0.3333, 0.4862], ["Ga", 0.8333, 0.6667, 0.4862], ["Ga", 0.8333, 0.1667, 0.4862], ["N", 0.1667, 0.6667, 0.4726], ["N", 0.3333, 1.0, 0.4726], ["N", 0.1667, 0.1667, 0.4726], ["N", 0.3333, 0.5, 0.4726], ["N", 0.5, 0.8333, 0.4726], ["N", 0.5, 0.3333, 0.4726], ["N", 0.6667, 0.6667, 0.4726], ["N", 0.8333, 1.0, 0.4726], ["N", 0.6667, 0.1667, 0.4726], ["N", 0.8333, 0.5, 0.4726], ["N", 0.0, 0.8333, 0.4726], ["N", 1.0, 0.3333, 0.4726], ["Ga", 0.1667, 0.6667, 0.431], ["Ga", 0.3333, 1.0, 0.431], ["Ga", 0.1667, 0.1667, 0.431], ["Ga", 0.3333, 0.5, 0.431], ["Ga", 0.5, 0.8333, 0.431], ["Ga", 0.5, 0.3333, 0.431], ["Ga", 0.6667, 0.6667, 0.431], ["Ga", 0.8333, 1.0, 0.431], ["Ga", 0.6667, 0.1667, 0.431], ["Ga", 0.8333, 0.5, 0.431], ["Ga", 0.0, 0.8333, 0.431], ["Ga", 1.0, 0.3333, 0.431], ["N", 0.0, 0.5, 0.4174], ["N", 0.1667, 0.8333, 0.4174], ["N", 0.0, 0.0, 0.4174], ["N", 0.1667, 0.3333, 0.4174], ["N", 0.3333, 0.6667, 0.4174], ["N", 0.3333, 0.1667, 0.4174], ["N", 0.5, 0.5, 0.4174], ["N", 0.6667, 0.8333, 0.4174], ["N", 0.5, 0.0, 0.4174], ["N", 0.6667, 0.3333, 0.4174], ["N", 0.8333, 0.6667, 0.4174], ["N", 0.8333, 0.1667, 0.4174], ["Ga", 0.0, 0.5, 0.3758], ["Ga", 0.1667, 0.8333, 0.3758], ["Ga", 0.0, 0.0, 0.3758], ["Ga", 0.1667, 0.3333, 0.3758], ["Ga", 0.3333, 0.6667, 0.3758], ["Ga", 0.3333, 0.1667, 0.3758], ["Ga", 0.5, 0.5, 0.3758], ["Ga", 0.6667, 0.8333, 0.3758], ["Ga", 0.5, 0.0, 0.3758], ["Ga", 0.6667, 0.3333, 0.3758], ["Ga", 0.8333, 0.6667, 0.3758], ["Ga", 0.8333, 0.1667, 0.3758], ["N", 0.1667, 0.6667, 0.3622], ["N", 0.3333, 1.0, 0.3622], ["N", 0.1667, 0.1667, 0.3622], ["N", 0.3333, 0.5, 0.3622], ["N", 0.5, 0.8333, 0.3622], ["N", 0.5, 0.3333, 0.3622], ["N", 0.6667, 0.6667, 0.3622], ["N", 0.8333, 1.0, 0.3622], ["N", 0.6667, 0.1667, 0.3622], ["N", 0.8333, 0.5, 0.3622], ["N", 0.0, 0.8333, 0.3622], ["N", 1.0, 0.3333, 0.3622], ["H", 0.3333, 1.0, 0.3405], ["H", 0.1667, 0.1667, 0.3405], ["H", 0.3333, 0.5, 0.3405], ["H", 0.5, 0.8333, 0.3405], ["H", 0.6667, 0.6667, 0.3405], ["H", 0.6667, 0.1667, 0.3405], ["H", 0.8333, 0.5, 0.3405], ["H", 0.0, 0.8333, 0.3405], ["H", 1.0, 0.3333, 0.3405], ["Ga", 0.0016, 0.4961, 0.9993], ["Ga", 0.1701, 0.8317, 0.0008], ["Ga", 0.0011, 0.9949, 1.0], ["Ga", 0.1682, 0.3292, 0.0019], ["Ga", 0.3322, 0.6602, 0.9989], ["Ga", 0.3348, 0.1635, 0.0005], ["Ga", 0.5044, 0.4996, 0.0], ["Ga", 0.6656, 0.829, 0.0002], ["Ga", 0.5017, 0.9961, 0.0007], ["Ga", 0.6703, 0.3312, 0.9988], ["Ga", 0.8375, 0.668, 0.9995], ["Ga", 0.8326, 0.1586, 0.9993], ["N", 0.1673, 0.6624, 0.0131], ["N", 0.3366, 0.9977, 0.0141], ["N", 0.1674, 0.1613, 0.014], ["N", 0.3363, 0.4962, 0.014], ["N", 0.4987, 0.8281, 0.0132], ["N", 0.5044, 0.3325, 0.0129], ["N", 0.6701, 0.6656, 0.0136], ["N", 0.8337, 0.9944, 0.0134], ["N", 0.6693, 0.165, 0.0134], ["N", 0.8344, 0.4991, 0.0124], ["N", 0.0023, 0.831, 0.0141], ["N", 0.9992, 0.3273, 0.0134], ["Ga", 0.1668, 0.6659, 0.0548], ["Ga", 0.3338, 0.9997, 0.0554], ["Ga", 0.1667, 0.1657, 0.0554], ["Ga", 0.3341, 0.4999, 0.0553], ["Ga", 0.4994, 0.8323, 0.055], ["Ga", 0.501, 0.3336, 0.0548], ["Ga", 0.6674, 0.6666, 0.0551], ["Ga", 0.8335, 0.9995, 0.055], ["Ga", 0.6673, 0.1669, 0.055], ["Ga", 0.8333, 0.5, 0.0546], ["Ga", 0.0001, 0.833, 0.0553], ["Ga", 0.9995, 0.3325, 0.055], ["N", 0.0, 0.5, 0.0688], ["N", 0.1667, 0.8333, 0.0688], ["N", 0.0, 0.0, 0.0688], ["N", 0.1667, 0.3333, 0.0688], ["N", 0.3333, 0.6667, 0.0688], ["N", 0.3333, 0.1667, 0.0688], ["N", 0.5, 0.5, 0.0688], ["N", 0.6667, 0.8333, 0.0688], ["N", 0.5, 0.0, 0.0688], ["N", 0.6667, 0.3333, 0.0688], ["N", 0.8333, 0.6667, 0.0688], ["N", 0.8333, 0.1667, 0.0688], ["Ga", 0.0, 0.5, 0.1105], ["Ga", 0.1667, 0.8333, 0.1105], ["Ga", 0.0, 0.0, 0.1105], ["Ga", 0.1667, 0.3333, 0.1105], ["Ga", 0.3333, 0.6667, 0.1105], ["Ga", 0.3333, 0.1667, 0.1105], ["Ga", 0.5, 0.5, 0.1105], ["Ga", 0.6667, 0.8333, 0.1105], ["Ga", 0.5, 0.0, 0.1105], ["Ga", 0.6667, 0.3333, 0.1105], ["Ga", 0.8333, 0.6667, 0.1105], ["Ga", 0.8333, 0.1667, 0.1105], ["N", 0.1667, 0.6667, 0.1241], ["N", 0.3333, 1.0, 0.1241], ["N", 0.1667, 0.1667, 0.1241], ["N", 0.3333, 0.5, 0.1241], ["N", 0.5, 0.8333, 0.1241], ["N", 0.5, 0.3333, 0.1241], ["N", 0.6667, 0.6667, 0.1241], ["N", 0.8333, 1.0, 0.1241], ["N", 0.6667, 0.1667, 0.1241], ["N", 0.8333, 0.5, 0.1241], ["N", 0.0, 0.8333, 0.1241], ["N", 1.0, 0.3333, 0.1241], ["Ga", 0.1667, 0.6667, 0.1657], ["Ga", 0.3333, 1.0, 0.1657], ["Ga", 0.1667, 0.1667, 0.1657], ["Ga", 0.3333, 0.5, 0.1657], ["Ga", 0.5, 0.8333, 0.1657], ["Ga", 0.5, 0.3333, 0.1657], ["Ga", 0.6667, 0.6667, 0.1657], ["Ga", 0.8333, 1.0, 0.1657], ["Ga", 0.6667, 0.1667, 0.1657], ["Ga", 0.8333, 0.5, 0.1657], ["Ga", 0.0, 0.8333, 0.1657], ["Ga", 1.0, 0.3333, 0.1657], ["N", 0.0, 0.5, 0.1793], ["N", 0.1667, 0.8333, 0.1793], ["N", 0.0, 0.0, 0.1793], ["N", 0.1667, 0.3333, 0.1793], ["N", 0.3333, 0.6667, 0.1793], ["N", 0.3333, 0.1667, 0.1793], ["N", 0.5, 0.5, 0.1793], ["N", 0.6667, 0.8333, 0.1793], ["N", 0.5, 0.0, 0.1793], ["N", 0.6667, 0.3333, 0.1793], ["N", 0.8333, 0.6667, 0.1793], ["N", 0.8333, 0.1667, 0.1793], ["Ga", 0.0, 0.5, 0.2209], ["Ga", 0.1667, 0.8333, 0.2209], ["Ga", 0.0, 0.0, 0.2209], ["Ga", 0.1667, 0.3333, 0.2209], ["Ga", 0.3333, 0.6667, 0.2209], ["Ga", 0.3333, 0.1667, 0.2209], ["Ga", 0.5, 0.5, 0.2209], ["Ga", 0.6667, 0.8333, 0.2209], ["Ga", 0.5, 0.0, 0.2209], ["Ga", 0.6667, 0.3333, 0.2209], ["Ga", 0.8333, 0.6667, 0.2209], ["Ga", 0.8333, 0.1667, 0.2209], ["N", 0.1667, 0.6667, 0.2346], ["N", 0.3333, 1.0, 0.2346], ["N", 0.1667, 0.1667, 0.2346], ["N", 0.3333, 0.5, 0.2346], ["N", 0.5, 0.8333, 0.2346], ["N", 0.5, 0.3333, 0.2346], ["N", 0.6667, 0.6667, 0.2346], ["N", 0.8333, 1.0, 0.2346], ["N", 0.6667, 0.1667, 0.2346], ["N", 0.8333, 0.5, 0.2346], ["N", 0.0, 0.8333, 0.2346], ["N", 1.0, 0.3333, 0.2346], ["H", 0.3333, 1.0, 0.2562], ["H", 0.1667, 0.1667, 0.2562], ["H", 0.3333, 0.5, 0.2562], ["H", 0.5, 0.8333, 0.2562], ["H", 0.6667, 0.6667, 0.2562], ["H", 0.6667, 0.1667, 0.2562], ["H", 0.8333, 0.5, 0.2562], ["H", 0.0, 0.8333, 0.2562], ["H", 1.0, 0.3333, 0.2562], ["O", 0.2177, 0.074, 0.8423], ["Zr", 0.9534, 0.4898, 0.7105], ["O", 0.386, 0.7336, 0.7462], ["O", 0.7293, 0.8604, 0.9071], ["O", 0.3161, 0.8698, 0.6877], ["Zr", 0.6831, 0.6833, 0.9344], ["O", 0.7624, 0.7613, 0.7585], ["Zr", 0.0855, 0.1587, 0.9334], ["O", 0.9469, 0.1057, 0.6911], ["O", 0.2749, 0.2885, 0.9151], ["Zr", 0.203, 0.6688, 0.6654], ["O", 0.4382, 0.1499, 0.9002], ["O", 0.9781, 0.4629, 0.9612], ["O", 0.5217, 0.5459, 0.6922], ["Zr", 0.812, 0.0982, 0.7257], ["Zr", 0.3196, 0.0061, 0.6582], ["Zr", 0.6977, 0.2144, 0.8679], ["O", 0.0083, 0.992, 0.9603], ["O", 0.4455, 0.8441, 0.9136], ["Zr", 0.5701, 0.7611, 0.7667], ["O", 0.5208, 0.5207, 0.9603], ["O", 0.4124, 0.7098, 0.6887], ["O", 0.9861, 0.5612, 0.7509], ["Zr", 0.0327, 0.8267, 0.9351], ["O", 0.514, 0.5538, 0.748], ["O", 0.3154, 0.1795, 0.6383], ["Dy", 0.8085, 0.1009, 0.8092], ["Zr", 0.9622, 0.3918, 0.7743], ["Zr", 0.6314, 0.949, 0.9305], ["O", 0.6413, 0.0186, 0.847], ["Zr", 0.5247, 0.6759, 0.6584], ["O", 0.6663, 0.0182, 0.685], ["O", 0.649, 0.8389, 0.6327], ["O", 0.6415, 0.8674, 0.7298], ["Dy", 0.1814, 0.7673, 0.7654], ["O", 0.7715, 0.2634, 0.7883], ["O", 0.0639, 0.8245, 0.7959], ["O", 0.8158, 0.3432, 0.6835], ["O", 0.3478, 0.6645, 0.6358], ["O", 0.8173, 0.6934, 0.6336], ["O", 0.3018, 0.8609, 0.8589], ["O", 0.6332, 0.0981, 0.7348], ["O", 0.602, 0.935, 0.7922], ["O", 0.1563, 0.3203, 0.6376], ["O", 0.1973, 0.8319, 0.6355], ["O", 0.7272, 0.7924, 0.683], ["Zr", 0.338, 0.4855, 0.9382], ["Zr", 0.4236, 0.5394, 0.8689], ["Dy", 0.5441, 0.1446, 0.7704], ["O", 0.3245, 0.6237, 0.9609], ["O", 0.2514, 0.4324, 0.7612], ["O", 0.7515, 0.4365, 0.8555], ["Zr", 0.4643, 0.862, 0.8282], ["O", 0.2239, 0.4352, 0.8454], ["Dy", 0.9757, 0.9346, 0.7711], ["O", 0.3166, 0.3364, 0.8072], ["O", 0.1278, 0.5719, 0.7947], ["O", 0.496, 0.0388, 0.6347], ["O", 0.6181, 0.6107, 0.85], ["O", 0.0301, 0.5416, 0.6362], ["O", 0.7983, 0.1384, 0.6362], ["O", 0.933, 0.3106, 0.735], ["Zr", 0.0558, 0.3688, 0.8763], ["Zr", 0.1334, 0.185, 0.6664], ["O", 0.8451, 0.6952, 0.9596], ["O", 0.0963, 0.7248, 0.9073], ["Zr", 0.1638, 0.8787, 0.8319], ["O", 0.4234, 0.7172, 0.8606], ["O", 0.9503, 0.014, 0.819], ["O", 0.4959, 0.5056, 0.636], ["O", 0.2827, 0.3161, 0.694], ["Dy", 0.8535, 0.5546, 0.6559], ["O", 0.4392, 0.6768, 0.8048], ["Zr", 0.4947, 0.151, 0.9402], ["O", 0.5153, 0.0019, 0.961], ["Zr", 0.5701, 0.3825, 0.8335], ["O", 0.882, 0.2516, 0.8518], ["O", 0.0883, 0.5685, 0.8649], ["O", 0.3529, 0.162, 0.9618], ["Zr", 0.2752, 0.7263, 0.8905], ["O", 0.9942, 0.259, 0.9153], ["O", 0.4124, 0.3462, 0.8618], ["Dy", 0.3238, 0.5171, 0.7168], ["O", 0.7763, 0.5522, 0.7044], ["O", 0.8292, 0.6863, 0.9034], ["O", 0.5452, 0.1972, 0.8418], ["O", 0.5111, 0.5756, 0.9085], ["O", 0.6646, 0.3493, 0.6378], ["Zr", 0.6966, 0.6631, 0.7176], ["O", 0.6736, 0.3093, 0.9581], ["Zr", 0.256, 0.0562, 0.727], ["Zr", 0.8066, 0.9739, 0.6596], ["O", 0.1013, 0.2004, 0.8698], ["O", 0.112, 0.0087, 0.9093], ["O", 0.1641, 0.8388, 0.9622], ["O", 0.1417, 0.5133, 0.6966], ["O", 0.1974, 0.1422, 0.7598], ["O", 0.0402, 0.2924, 0.8024], ["O", 0.0904, 0.8799, 0.7401], ["O", 0.3299, 0.8968, 0.8045], ["Zr", 0.3848, 0.3397, 0.7661], ["O", 0.033, 0.6604, 0.685], ["O", 0.6548, 0.8194, 0.9604], ["O", 0.448, 0.2336, 0.7411], ["O", 0.9856, 0.0196, 0.6378], ["O", 0.1809, 0.3182, 0.9626], ["O", 0.4914, 0.1638, 0.6819], ["Zr", 0.9267, 0.588, 0.8785], ["O", 0.5459, 0.3421, 0.7917], ["O", 0.8751, 0.3953, 0.8977], ["O", 0.3633, 0.9622, 0.7438], ["O", 0.1923, 0.0436, 0.6858], ["O", 0.8683, 0.0596, 0.7627], ["O", 0.673, 0.1378, 0.9113], ["Dy", 0.799, 0.7989, 0.8664], ["Zr", 0.4772, 0.8986, 0.716], ["Zr", 0.1313, 0.2002, 0.8281], ["O", 0.2541, 0.5247, 0.9003], ["Zr", 0.2811, 0.1625, 0.8837], ["O", 0.8197, 0.1334, 0.9596], ["Zr", 0.667, 0.1813, 0.6617], ["Zr", 0.8547, 0.3094, 0.9374], ["O", 0.9715, 0.7611, 0.8537], ["Zr", 0.2539, 0.4976, 0.8018], ["Dy", 0.4782, 0.3526, 0.6692]]}, "definitions": "The barrier for holes is the channel's valence edge less the insulator's, and that for electrons is the insulator's conduction edge less the channel's. By our own rule, the glass's valence edge passes over one filled level for every 20 anions, which in oxides usually puts it 0.2 to 0.7 eV under the highest, and with nitrogen can put it further. Its conduction edge passes over up to as many empty levels that are spread over fewer than ten atoms.", "run_times": ["r²SCAN and HSE06 on the channel's crystal in our DFT code (4 atoms): 11 s on 16 vCPUs (Intel Xeon).", "melt, quench and vibrations of the glass with PET-MAD, 6 runs (87 atoms): 857 to 2,019 s each on 4 vCPUs (AMD EPYC, Intel Xeon).", "r²SCAN relaxation of the glass in our DFT code, 6 runs (87 atoms): 115 to 360 s each on 16 vCPUs (AMD EPYC, Intel Xeon).", "levels of the glass in our DFT code, once with HSE06 and twice with dielectric-dependent PBE0, 6 runs (87 atoms): 137 to 393 s each on 16 vCPUs (AMD EPYC, Intel Xeon).", "melt and quench of the insulator on the channel with PET-MAD, 10 runs (293 atoms): 800 to 1,770 s each on 16 vCPUs (AMD EPYC, Intel Xeon).", "r²SCAN relaxation of the stack in our DFT code, 10 runs (383 atoms): 361 to 1,675 s each on 16 vCPUs (AMD EPYC, Intel Xeon)."]}